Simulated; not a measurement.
{"material": "amorphous SiO₂/largely crystalline HfO₂ with an oxide layer of 50% Ba and 50% Y", "family": "dipole layers between amorphous silica and largely crystalline hafnia", "design": {"dopant": "Y", "codopant": "Ba", "share": 50}, "added_cations_1e14_per_cm2": {"Ba": 3.63, "Y": 3.63}, "method": "Learned potentials made this structure. NEP89 quenched the two films, and PET-MAD relaxed them, and then, with every mass set to 25 u, melted the middle of the stack at 5000 K, held it at 3200 K for 4.5 ps, cooled it to 1400 K in 9 ps and then to 100 K, and relaxed it. r²SCAN at 500 eV (PAW, Γ point, dipole correction) then relaxed it for up to 12 steps, towards 0.12 eV/Å. Atoms tagged 0 stayed where the potentials put them, and those tagged 2 moved as one body. The undoped stacks' and crystalline oxides' values were calculated beforehand in the DFT code, with the same PAW files. A threshold shift is the vacuum step of a blank, which is the same stack with a layer of HfO₂, less this stack's.", "check_against_measurements": "This method missed its check: for six elements, differences between mean shifts were 0.32 V off, where 0.25 was allowed and predicting no change gives 0.44. That supports a large change's direction, and not its size. The other quantities are unchecked. No measured shift was compared for Ba. Measured with Y alone, in other stacks: −0.14 V for 0.1 nm of its oxide, and −0.22 V for 0.7 nm (Zheng et al., IEEE Transactions on Electron Devices, 2022).", "limits": "There is no silicon channel, gate metal or fixed charge, and the layer was put at the interface by hand. The potentials have no explicit long-range electrostatics. PET-MAD's energies favour large dipoles more than r²SCAN's do, so it probably exaggerates differences between layers. The slab's free faces can set its gap. The melt's height is fixed by an assumed volume for each oxide, which the added thickness mostly repeats.", "note": "This is one small glass. Its step scatters from glass to glass by 0.6 to 1.2 V, depending on the layer, so only the mean of many is a prediction. A state's shares are as the DFT code divides it among the atoms, and another division would give other shares.", "zero_of_the_shifts": "The blank only adds HfO₂ to HfO₂, which should shift nothing, yet its vacuum step lies 0.26 ± 0.05 V from that of the stack with no layer, for an unknown cause. So the zero of these shifts is unsure by about that much, and those from the blank were mostly more negative than the measured ones.", "threshold_shift_of_all_cells_V": {"mean": -1.091, "standard_error": 0.063, "cells": 128, "mean_from_the_stack_with_no_layer": -0.827}, "r2SCAN": {"vacuum_step_hafnia_less_silica_eV": -1.323, "slab_gap_eV": 3.727, "highest_filled_state_shares": {"O": 0.92, "Si": 0.05, "Hf": 0.0, "Ba": 0.03, "Y": 0.0}, "lowest_empty_state_shares": {"O": 0.39, "Si": 0.0, "Hf": 0.61, "Ba": 0.0, "Y": 0.0}, "threshold_shift_V": -0.196, "largest_force_left_eV_per_angstrom": 0.095, "dopants": {"Ba": {"effective_coordination_number": 5.98, "oxygen_bond_angstrom": 2.716, "share_of_its_oxygens_on_Si": 0.4, "share_of_its_oxygens_on_Hf": 0.64}, "Y": {"effective_coordination_number": 5.46, "oxygen_bond_angstrom": 2.291, "share_of_its_oxygens_on_Si": 0.5, "share_of_its_oxygens_on_Hf": 0.55}}, "Si_O_Si_bridges": 43, "oxygens_on_one_Si": 10, "O_O_bonds": 0}, "structure_from_the_learned_potentials": {"cell_angstrom": [10.5, 10.5, 30.0], "elements": "O Si O Si O O O Si O O Si Si O O Si Si O Si O Si O O O O O O Si O O Si Si O Si O O O O O O O O O Si O Si Si Si Si O O O O O O O O Si Si O O O O Si Si O O Si O O O O Si O O Hf O Hf O O O O O O O Hf Hf O Hf O O O O O O O O O O O Hf O Hf O O O Hf Hf O Hf O Hf O O O O Hf O O O O O Hf Hf Hf O Hf O Hf O O O O O Hf Hf O Hf Hf Hf O Hf O Hf O Ba O O Ba Y O O Ba Ba O O Y O O Y O Y O", "tags": "100110101110011100010110001110011100100000011001011110001000101100111110121121111111111222122111222222212111222122212121222111112221211222211122111111111111111111", "positions_angstrom": [[5.184, 9.923, 13.086], [8.084, 5.656, 6.792], [2.458, 1.23, 7.988], [1.271, 1.086, 12.348], [4.095, 6.039, 10.084], [4.621, 7.228, 5.697], [2.821, 2.819, 9.96], [8.967, 0.831, 7.377], [3.526, 6.126, 12.613], [7.873, 10.428, 13.222], [4.02, 0.643, 13.151], [7.81, 8.662, 6.994], [7.625, 8.585, 8.627], [5.962, 7.775, 10.385], [1.93, 6.703, 12.592], [6.508, 9.103, 9.653], [8.011, 5.58, 8.421], [2.859, 3.557, 5.959], [8.404, 7.239, 6.465], [4.5, 5.453, 11.515], [5.014, 1.647, 7.435], [9.696, 8.504, 13.495], [1.369, 2.606, 12.666], [6.356, 9.006, 6.362], [0.539, 3.223, 8.157], [4.599, 8.04, 8.161], [4.268, 2.574, 10.672], [9.386, 4.318, 10.364], [1.038, 5.54, 13.254], [5.016, 5.669, 6.111], [3.93, 6.607, 8.587], [6.932, 9.996, 10.956], [1.224, 7.363, 9.465], [2.098, 7.957, 13.582], [9.648, 1.973, 6.428], [4.716, 5.544, 7.689], [1.075, 0.678, 10.762], [10.43, 6.488, 9.145], [6.643, 5.344, 6.027], [5.637, 10.237, 8.95], [2.336, 6.854, 8.345], [2.965, 3.714, 7.571], [6.07, 1.26, 8.582], [8.336, 6.65, 10.856], [8.408, 3.39, 16.022], [10.417, 3.417, 6.638], [4.815, 8.59, 6.631], [9.368, 9.788, 12.654], [9.85, 0.458, 8.671], [6.905, 8.028, 12.752], [9.534, 9.66, 11.03], [4.334, 1.245, 14.598], [1.629, 7.106, 11.032], [3.967, 4.629, 5.364], [7.546, 1.38, 7.935], [0.984, 8.976, 9.236], [6.666, 9.624, 12.485], [3.644, 0.997, 6.846], [3.87, 9.921, 6.416], [9.304, 4.615, 6.407], [4.475, 3.87, 11.576], [1.226, 3.705, 5.656], [9.078, 5.686, 9.678], [6.908, 6.996, 11.462], [8.76, 9.914, 6.589], [3.258, 1.998, 5.6], [0.108, 10.189, 9.889], [7.284, 3.048, 14.905], [5.613, 2.269, 9.787], [6.041, 5.746, 11.967], [2.466, 0.145, 13.072], [2.073, 2.758, 8.523], [3.841, 0.059, 18.747], [3.262, 9.139, 22.814], [6.759, 10.26, 21.012], [0.297, 7.911, 18.649], [1.51, 8.025, 23.099], [2.134, 5.311, 19.251], [8.47, 1.869, 16.766], [6.448, 3.267, 19.299], [8.666, 2.773, 20.947], [8.682, 0.077, 21.124], [5.477, 8.53, 20.815], [1.068, 0.866, 15.784], [5.373, 1.691, 18.987], [3.074, 6.584, 20.403], [1.532, 7.805, 21.02], [10.261, 0.112, 24.202], [8.51, 4.21, 24.628], [5.008, 4.209, 24.636], [6.39, 7.374, 18.458], [8.512, 1.404, 24.577], [1.513, 9.464, 24.626], [1.557, 1.255, 18.492], [3.598, 2.674, 19.394], [10.152, 2.937, 18.804], [10.26, 9.139, 22.813], [8.509, 9.461, 24.628], [5.01, 6.652, 24.579], [3.262, 5.359, 24.204], [10.258, 1.362, 22.618], [3.262, 0.108, 24.205], [1.507, 6.653, 24.571], [9.809, 10.452, 19.0], [1.506, 1.405, 24.575], [10.305, 8.852, 20.309], [10.133, 1.41, 20.477], [1.165, 10.375, 20.816], [6.761, 0.11, 24.204], [3.263, 3.89, 22.813], [8.509, 2.774, 23.102], [5.132, 1.982, 17.029], [6.756, 3.89, 22.815], [3.262, 1.362, 22.622], [5.011, 9.46, 24.632], [10.159, 0.78, 17.194], [6.755, 6.613, 22.622], [5.546, 9.519, 16.481], [6.758, 9.141, 22.812], [1.466, 2.506, 20.901], [10.26, 6.612, 22.618], [8.509, 8.025, 23.102], [6.759, 5.358, 24.206], [1.907, 7.478, 17.394], [5.01, 0.97, 20.897], [1.705, 3.344, 18.79], [6.553, 10.443, 18.994], [2.836, 0.921, 20.421], [1.513, 4.211, 24.628], [3.262, 6.613, 22.621], [5.014, 1.403, 24.581], [2.47, 9.079, 16.405], [8.512, 6.65, 24.572], [8.32, 3.838, 19.205], [6.705, 6.794, 20.39], [10.262, 3.888, 22.813], [5.01, 8.022, 23.103], [1.512, 2.774, 23.101], [10.261, 5.359, 24.201], [7.938, 4.435, 17.204], [5.163, 8.991, 18.337], [4.938, 5.801, 20.383], [5.01, 2.772, 23.105], [6.759, 1.364, 22.62], [8.701, 7.373, 17.05], [10.427, 0.455, 13.12], [2.254, 3.442, 16.908], [4.831, 4.829, 17.692], [0.779, 9.298, 14.812], [9.825, 3.91, 15.439], [8.366, 8.092, 20.922], [4.372, 7.782, 14.702], [9.579, 3.682, 12.658], [3.084, 6.166, 16.311], [0.508, 6.814, 16.113], [6.413, 1.103, 15.58], [3.525, 7.704, 18.782], [8.211, 5.637, 19.804], [2.982, 0.993, 16.708], [4.247, 1.376, 11.752], [1.304, 4.934, 15.367], [9.606, 9.65, 16.3]]}, "structure_after_r2SCAN": {"cell_angstrom": [10.5, 10.5, 30.0], "elements": "O Si O Si O O O Si O O Si Si O O Si Si O Si O Si O O O O O O Si O O Si Si O Si O O O O O O O O O Si O Si Si Si Si O O O O O O O O Si Si O O O O Si Si O O Si O O O O Si O O Hf O Hf O O O O O O O Hf Hf O Hf O O O O O O O O O O O Hf O Hf O O O Hf Hf O Hf O Hf O O O O Hf O O O O O Hf Hf Hf O Hf O Hf O O O O O Hf Hf O Hf Hf Hf O Hf O Hf O Ba O O Ba Y O O Ba Ba O O Y O O Y O Y O", "tags": "100110101110011100010110001110011100100000011001011110001000101100111110121121111111111222122111222222212111222122212121222111112221211222211122111111111111111111", "positions_angstrom": [[5.347, 9.964, 12.976], [8.084, 5.656, 6.792], [2.458, 1.23, 7.988], [1.452, 1.15, 12.285], [4.167, 6.071, 10.084], [4.621, 7.228, 5.697], [2.872, 2.861, 9.935], [8.967, 0.831, 7.377], [3.55, 6.039, 12.608], [8.034, 10.489, 13.218], [4.201, 0.692, 13.079], [7.81, 8.662, 6.994], [7.625, 8.585, 8.627], [5.994, 7.865, 10.446], [2.009, 6.737, 12.561], [6.555, 9.154, 9.664], [8.011, 5.58, 8.421], [2.859, 3.557, 5.959], [8.404, 7.239, 6.465], [4.567, 5.466, 11.507], [5.014, 1.647, 7.435], [9.948, 8.626, 13.567], [1.638, 2.665, 12.576], [6.356, 9.006, 6.362], [0.539, 3.223, 8.157], [4.599, 8.04, 8.161], [4.328, 2.612, 10.623], [9.397, 4.292, 10.322], [1.086, 5.622, 13.241], [5.016, 5.669, 6.111], [3.93, 6.607, 8.587], [7.085, 10.081, 10.9], [1.226, 7.367, 9.46], [2.316, 8.003, 13.491], [9.648, 1.973, 6.428], [4.716, 5.544, 7.689], [1.183, 0.707, 10.71], [10.43, 6.488, 9.145], [6.643, 5.344, 6.027], [5.637, 10.237, 8.95], [2.336, 6.854, 8.345], [2.965, 3.714, 7.571], [6.07, 1.26, 8.582], [8.367, 6.643, 10.829], [8.89, 3.381, 15.921], [10.417, 3.417, 6.638], [4.815, 8.59, 6.631], [9.562, 9.871, 12.702], [9.85, 0.458, 8.671], [7.12, 8.106, 12.72], [9.647, 9.708, 11.077], [4.624, 1.334, 14.476], [1.683, 7.12, 11.004], [3.967, 4.629, 5.364], [7.546, 1.38, 7.935], [0.984, 8.976, 9.236], [6.847, 9.692, 12.432], [3.644, 0.997, 6.846], [3.87, 9.921, 6.416], [9.304, 4.615, 6.407], [4.619, 3.884, 11.537], [1.226, 3.705, 5.656], [9.092, 5.668, 9.661], [6.976, 7.051, 11.462], [8.76, 9.914, 6.589], [3.258, 1.998, 5.6], [0.161, 10.22, 9.882], [7.789, 3.098, 14.755], [5.673, 2.321, 9.742], [6.065, 5.861, 12.034], [2.637, 0.193, 13.035], [2.073, 2.758, 8.523], [4.403, 0.15, 18.633], [3.884, 9.306, 22.676], [7.346, 10.407, 20.868], [0.867, 7.972, 18.546], [2.132, 8.192, 22.962], [2.737, 5.438, 19.104], [8.875, 1.871, 16.665], [7.041, 3.336, 19.167], [9.295, 2.948, 20.82], [9.258, 0.253, 21.015], [6.071, 8.649, 20.713], [1.547, 0.966, 15.72], [5.942, 1.788, 18.816], [3.69, 6.714, 20.262], [2.17, 7.94, 20.882], [10.883, 0.279, 24.064], [9.131, 4.377, 24.49], [5.63, 4.376, 24.498], [6.958, 7.51, 18.329], [9.134, 1.571, 24.439], [2.134, 9.631, 24.488], [2.124, 1.367, 18.437], [4.181, 2.792, 19.231], [10.703, 3.011, 18.623], [10.882, 9.307, 22.675], [9.131, 9.629, 24.49], [5.632, 6.819, 24.441], [3.884, 5.526, 24.066], [10.879, 1.529, 22.48], [3.884, 0.276, 24.067], [2.129, 6.821, 24.433], [10.414, 10.534, 18.913], [2.128, 1.572, 24.437], [10.928, 8.948, 20.185], [10.735, 1.527, 20.36], [1.774, 10.506, 20.72], [7.382, 0.277, 24.067], [3.885, 4.057, 22.676], [9.13, 2.941, 22.964], [5.635, 2.081, 16.868], [7.378, 4.058, 22.677], [3.884, 1.53, 22.484], [5.633, 9.628, 24.494], [10.641, 0.891, 17.117], [7.377, 6.78, 22.485], [5.964, 9.633, 16.301], [7.38, 9.308, 22.674], [2.061, 2.657, 20.767], [10.882, 6.779, 22.48], [9.131, 8.192, 22.964], [7.381, 5.526, 24.068], [2.43, 7.445, 17.27], [5.622, 1.107, 20.748], [2.274, 3.454, 18.669], [7.112, 10.535, 18.839], [3.424, 1.053, 20.301], [2.135, 4.379, 24.49], [3.883, 6.78, 22.483], [5.636, 1.57, 24.443], [2.884, 9.056, 16.234], [9.133, 6.818, 24.434], [8.893, 3.946, 19.074], [7.305, 6.938, 20.255], [10.883, 4.055, 22.675], [5.632, 8.19, 22.966], [2.134, 2.941, 22.963], [10.883, 5.527, 24.064], [8.45, 4.479, 17.057], [5.71, 9.102, 18.168], [5.553, 5.921, 20.245], [5.631, 2.94, 22.967], [7.381, 1.532, 22.483], [9.255, 7.402, 16.981], [10.601, 0.585, 13.093], [2.808, 3.469, 16.789], [5.401, 4.931, 17.578], [1.185, 9.459, 14.728], [10.354, 3.771, 15.364], [8.978, 8.234, 20.777], [4.676, 7.778, 14.514], [9.807, 3.766, 12.64], [3.618, 6.176, 16.15], [0.994, 6.596, 16.174], [6.832, 1.174, 15.383], [4.106, 7.785, 18.604], [8.782, 5.768, 19.603], [3.481, 1.072, 16.619], [4.335, 1.383, 11.653], [1.784, 4.85, 15.238], [10.124, 9.729, 16.278]]}, "run_times": ["melt and quench of 2 cells with the learned potential PET-MAD, 64 runs (162 atoms): 2,029 to 4,530 s each on 4 vCPUs (AMD EPYC, Intel Xeon).", "r²SCAN relaxation, 128 runs (162 atoms): 105 to 1,453 s each on 16 vCPUs (AMD EPYC, Intel Xeon).", "HSE06 single point, 4 runs (162 atoms): 361 to 460 s each on 16 vCPUs (AMD EPYC)."]}